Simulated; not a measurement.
{"formula": "V4AlSn", "space_group": "P4/mmm", "property": "Mössbauer parameters", "of": {"nucleus": "119Sn"}, "method": {"name": "r²SCAN", "program": "dft", "known_error": "In our tests its isomer shifts missed 27 measured ones by 0.12 mm/s on average, and its splittings were typically a quarter off, and too large for tin(II)."}, "notes": ["The parameters are for atoms at rest. Velocities are for the γ ray of 23.87 keV. The splitting has the sign of eQVzz, for the excited level's tabulated quadrupole moment Q of −132 mb (Stone, IAEA, INDC(NDS)-0833, 2021).", "The hyperfine field rests on the calculated magnetic order, leaves out its orbital and dipolar parts, and isn't given as a value. At Sb in Pd₂MnSb it was 15% too large (Phys. Rev. C 13, OSTI 7362589).", "The isomer shift is against CaSnO₃ or SnO₂, from the density at the nucleus by a straight line that is fitted to the measured shifts of 27 sites. How well it ranks similar crystals hasn't been tested.", "Spin–orbit coupling is left out, which can move the gradients at and beside Sn. In our tests it moved some heavy elements' by next to nothing, and Bi's in Bi₂Se₃ by over half.", "The gradients are those of the magnetic state, whose order, uneven filling of the orbitals or slight distortion can give a site a gradient or an asymmetry that the structure's symmetry forbids.", "The remaining notes are on the crystal's structure and ground state.", "r²SCAN can give a metal moments that are too large, or that the real one lacks, and can choose the wrong order."], "caution": "The crystal's structure or ground state is in some doubt; see the notes after the results.", "values": {"sites": {"Sn": {"isomer_shift_mm_per_s": 1.61, "quadrupole_splitting_mm_per_s": 1.03, "Vzz_1e21_V_per_m2": -12.4, "asymmetry": 0, "Vzz_axis": "along c (towards a neighbouring V)", "contact_hyperfine_field_T": null}}}, "structure": {"cell": {"a": 3.242, "c": 8.763}, "sites": [["V", "2g", 0, 0, 0.3109], ["V", "2h", 0.5, 0.5, 0.1705], ["Al", "1a", 0, 0, 0], ["Sn", "1d", 0.5, 0.5, 0.5]], "relaxed_in": "r²SCAN", "starting_structure": "a calculated one from the Open Quantum Materials Database"}, "ground_state": {"method": "r²SCAN", "program": "dft", "energy_above_hull_meV_per_atom": 54, "magnetic_order": "antiferromagnetic"}, "notes_on_the_results": {"notes": ["At Sn the calculation gives a contact hyperfine field of zero.", "By Löwdin's projections, Sn's valence shell holds 1.37 s and 3.11 p electrons, of which the p orbital along the axis of Vzz holds 1.14 electrons, and the two across it 0.98 each on average. These counts move charge from anions to cations, so they compare only between sites with like neighbours, and to about 0.03 electron. In our tests an imbalance of under 0.2 electron followed the gradient poorly. In a few test crystals an s electron was worth about +3.6 mm/s of shift, and a p electron −0.4.", "The remaining notes are on the crystal's structure and ground state.", "Another structure of this formula, one from Alexandria in space group Cmmm, lies 16 meV per atom below the crystal."]}, "run_times": {"this_property": ["r²SCAN single point with electric field gradients, 2 runs (6 atoms, spin-polarised): 28 s (1,960 k-points) and 77 s (4,332 k-points) on 16 vCPUs (AMD EPYC).", "r²SCAN single point (6 atoms, 968 k-points, spin-polarised): 86 s on 4 vCPUs (AMD EPYC).", "Together these used 34 vCPU-minutes."]}}